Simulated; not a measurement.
{"step": "Si–H + HF → Si–F + H₂", "site": "a dangling bond on Si, backed by two Si and one O", "place": "0.6 Å into the Si from interface 2, the lower (001) face of Si under HfSiO₄", "stack": "HfSiO₄ on Si(001)", "series": ["a molecule that takes the H off one passivated site (at H120, a dangling bond on Si, backed by two Si and one O) in a stack of HfSiO₄ on Si(001), by the molecule", "the step X–H + HF → X–F + H₂ (X is the site's own atom), at the dangling bonds in a stack of HfSiO₄ on Si(001)"], "model": "The clean cell has 234 atoms and is 10.9 × 10.9 Å in the plane. It repeats 17 Å of Si and 16 Å of amorphous HfSiO₄, with no vacuum. The cell is a periodic stack of 17 Å of Si(001), at its own r²SCAN lattice in the plane, and 16 Å of amorphous HfSiO₄, of about 5.5 g/cm³. The channel's two faces have 24 Si–O and 4 Si–H bonds, and 2 Si–Si between their own atoms. The film has just enough oxygen to close every shell. The learned potentials NEP89 and PET-MAD melted the film and cooled it over about 160 ps, with restraints that kept the faces' chosen bonds, the layers and a small dipole, and kept it from crystallising. It was chosen from several such quenches for a clean gap and a weak field in the channel, in r²SCAN. r²SCAN made and undid 24 defects in it, to let it settle, and relaxed its atoms and its period. A real interface has many local structures, and this is only one model.", "method": "Plane-wave PAW DFT in our DFT code, with waves that fade out about a cutoff of 510 eV and end at 561, the one k-point (¼, ¼, ¼) and 0.01 eV of Gaussian smearing. A model of springs sketched routes for this step, with its possible partners and the sides from which they meet. PET-MAD and another learned potential followed those, and proposed 4 routes. The meta-GGA r²SCAN took a single point at each one's top, and relaxed the ends of each, with all atoms free in a fixed lattice. It ran a climbing-image nudged elastic band of five inner images on 2 of them, and the one with about the lowest top is given, with a preference for the named bonds and for low ends. The screened hybrid HSE06 then relaxed that route's ends and band again. The values in the double range-separated hybrid HISS are single points on HSE06's structures. The values in r²SCAN+rVV10 and the GGA RPBE are single points on r²SCAN's structures. The periodic images of each stage's fitted dipole are removed by this study's own model of layered dielectrics. Every functional's start, top and end were solved with a search for lower electronic states. This is one step at one site of one model, and another mechanism can be lower. The energies have no vibrations, tunnelling or temperature.", "known_errors": "Against 10 measured activation energies of H₂'s reaction with dangling bonds and of the H's loss, with zero-point terms, HSE06 was 0.35 eV off on average (16% of their size). That missed our marks, but beat predicting no change between like cases. The others' mean misses were: HISS 0.36 eV (17%), r²SCAN 0.39 eV (18%). At the Si and Ge of a channel, its barriers counted from H₂ in the gas were on average 0.33 eV too low (21%), and its energies to free an H atom 0.48 eV too high (18%). Some of the measured barriers count from H₂ dissolved in the oxide, which could move that first error by 0.1 eV (6%) either way. Those are all in Si, SiGe, SiC or SiO₂, and no other material's, passivant's or step's energy was checked. In 162 cases drawn at random, a wider search from another seed found a top over 0.1 eV lower in r²SCAN for 11, by up to 1.05 eV (65% of its barrier). In 124 cases, VASP's r²SCAN barrier on the same structures differed by 0.01 eV on average (0.9%). A site alone was relaxed once from the clean stack's structure, with no search for lower forms. ", "notes": ["In HSE06 and r²SCAN the program warned that an end may lie above its minimum, which would make the barrier from it too low.", "In HSE06 the path passes a well of at least 0.79 eV, so it is more than one step, and only one of its tops was climbed.", "In HSE06 the path dips at least 0.35 eV under its start on that side of the top, so the barrier from that dip is higher.", "In r²SCAN the path passes a well of at least 0.78 eV, so it is more than one step, and only one of its tops was climbed.", "HSE06's band came to another top than r²SCAN's, with an atom over 0.7 Å away. So their barriers differ by the route as well as by the functional, and the top's vibrations aren't those of HSE06's."], "conventions": "The reaction energy is the end's less the start's. Each is this route's own local minimum, with the reactants or the products side by side, and their lowest form can lie well under it. Atoms keep their numbers in the clean stack, but for added ones and the site's own H, which follow those, and z runs across the layers. Each near atom is given in one periodic image, so a bond may cross the cell's edge. An IAO charge is an atom's charge in our DFT code's intrinsic atomic orbitals.", "bonds_in_HSE06": {"broken": ["Si2–H235", "F236–H237"], "formed": ["Si2–F236", "H235–H237"]}, "barrier_eV": {"HSE06": 0.93, "HISS": 1.03, "r²SCAN": 1.4, "r²SCAN+rVV10": 1.41, "RPBE": 1.28}, "reverse_barrier_eV": {"HSE06": 1.63, "HISS": 1.8, "r²SCAN": 2.18, "r²SCAN+rVV10": 2.19, "RPBE": 1.94}, "reaction_energy_eV": {"HSE06": -0.71, "HISS": -0.77, "r²SCAN": -0.79, "r²SCAN+rVV10": -0.78, "RPBE": -0.66}, "eV over the neutral passivated site alone and HF in the gas": {"start": {"HSE06": -0.09, "HISS": -0.13, "r²SCAN": -0.3, "r²SCAN+rVV10": -0.47, "RPBE": 0.28}, "top": {"HSE06": 0.84, "HISS": 0.9, "r²SCAN": 1.1, "r²SCAN+rVV10": 0.94, "RPBE": 1.56}, "end": {"HSE06": -0.8, "HISS": -0.9, "r²SCAN": -1.09, "r²SCAN+rVV10": -1.25, "RPBE": -0.39}}, "eV over the neutral passivated site alone and H₂ in the gas": {"start": {"HSE06": 0.96, "HISS": 0.97, "r²SCAN": 0.96, "r²SCAN+rVV10": 0.84, "RPBE": 1.2}, "top": {"HSE06": 1.89, "HISS": 2.0, "r²SCAN": 2.35, "r²SCAN+rVV10": 2.25, "RPBE": 2.48}, "end": {"HSE06": 0.25, "HISS": 0.21, "r²SCAN": 0.17, "r²SCAN+rVV10": 0.06, "RPBE": 0.54}}, "reaction_energy_between_the_separated_parts_eV": {"HSE06": -1.05, "HISS": -1.11, "r²SCAN": -1.26, "r²SCAN+rVV10": -1.31, "RPBE": -0.92}, "agreement_of_the_functionals": {"all_give_the_reaction_energy_one_sign": true}, "paths": {"HSE06": {"distance_along_it_angstrom": [0.0, 2.25, 5.02, 7.37, 10.36, 14.31, 18.35], "uncorrected_energy_eV": [0.0, -0.35, 0.38, 0.96, -0.74, 0.05, -0.71], "lengths_angstrom": {"Si2–H235": [1.46, 1.47, 1.47, 1.57, 2.79, 2.54, 3.62], "Si2–F236": [3.3, 3.5, 2.5, 1.7, 1.61, 1.61, 1.6], "H235–H237": [3.23, 2.84, 1.99, 1.14, 0.75, 0.74, 0.74], "F236–H237": [0.95, 1.18, 0.98, 2.07, 2.88, 2.46, 2.74]}}, "r²SCAN": {"distance_along_it_angstrom": [0.0, 1.95, 4.51, 7.93, 11.11, 14.12, 17.06], "uncorrected_energy_eV": [0.0, 0.32, 1.4, -0.83, -0.22, -0.05, -0.79], "lengths_angstrom": {"Si2–H235": [1.46, 1.47, 1.66, 2.77, 2.77, 2.86, 3.62], "Si2–F236": [3.31, 3.39, 2.08, 1.61, 1.61, 1.61, 1.6], "H235–H237": [3.22, 1.68, 0.89, 0.75, 0.74, 0.73, 0.74], "F236–H237": [0.96, 0.94, 1.3, 2.9, 2.55, 2.22, 2.74]}}}, "hydrogen's_vibrations_in_r²SCAN": {"moving_atoms_with_all_others_held": ["H235", "H237"], "harmonic_modes_per_cm": {"start": [668, 720, 740, 929, 2323, 3127], "top": ["607i", 313, 987, 1308, 1698, 2474], "end": [220, 305, 429, 457, 549, 4400]}, "zero_point_energy_to_add_eV": {"barrier": {"H": -0.107, "D": -0.076}, "reverse_barrier": {"H": 0.026, "D": 0.018}, "reaction_energy": {"H": -0.133, "D": -0.094}}}, "rates": {"about": "Estimates as (kT/h) exp(−barrier/kT), with any zero-point term above, and with no entropy or tunnelling. They are for atoms that already lie as at that end, so the supply of a reactant isn't in them. A barrier under 0.15 eV has none, nor has a path with no top between its ends, or an end that is held or that lies over a dip. The isotope ratio is from the harmonic partition functions of the modes above. An error of 0.1 eV is a factor of 18 at 125 °C, and of 6 at 400 °C.", "forward at 125 °C": {"log10_per_second": {"r²SCAN": -3.4, "r²SCAN+rVV10": -3.6, "RPBE": -1.9}, "rate_over_that_with_D_for_every_moving_H": 2.6}, "forward at 400 °C": {"log10_per_second": {"r²SCAN": 3.5, "r²SCAN+rVV10": 3.4, "RPBE": 4.4}, "rate_over_that_with_D_for_every_moving_H": 2.0}, "reverse at 125 °C": {"log10_per_second": {"HSE06": -8.0, "HISS": -10.2, "r²SCAN": -15.0, "r²SCAN+rVV10": -15.1, "RPBE": -12.0}, "rate_over_that_with_D_for_every_moving_H": 1.5}, "reverse at 400 °C": {"log10_per_second": {"HSE06": 0.7, "HISS": -0.5, "r²SCAN": -3.4, "r²SCAN+rVV10": -3.4, "RPBE": -1.6}, "rate_over_that_with_D_for_every_moving_H": 1.7}}, "electrons_in_HSE06": {"gap of Si, eV": 1.13, "start": {"iao_charges": {"H235": -0.11, "F236": -0.51, "H237": 0.45, "Si2": 0.68}}, "top": {"iao_charges": {"H235": -0.23, "F236": -0.6, "H237": 0.34, "Si2": 0.97}}, "end": {"iao_charges": {"H235": 0.0, "F236": -0.55, "H237": 0.01, "Si2": 1.11}}}, "ends_in_HSE06": {"start": [{"atom": "H235", "bonds_angstrom": {"Si2": 1.465}}, {"atom": "F236", "bonds_angstrom": {"H237": 0.953}}, {"atom": "H237", "bonds_angstrom": {"F236": 0.953}}, {"atom": "Si2", "bonds_angstrom": {"H235": 1.465, "O117": 1.645, "Si9": 2.314, "Si10": 2.329}, "bond_angles_degrees": [106.1, 106.8, 107.2, 109.7, 111.9, 114.6]}], "end": [{"atom": "H235", "bonds_angstrom": {"H237": 0.743}}, {"atom": "F236", "bonds_angstrom": {"Si2": 1.598}}, {"atom": "H237", "bonds_angstrom": {"H235": 0.743}}, {"atom": "Si2", "bonds_angstrom": {"F236": 1.598, "O117": 1.626, "Si9": 2.305, "Si10": 2.313}, "bond_angles_degrees": [104.8, 107.0, 107.6, 108.3, 109.5, 118.8]}]}, "near_atoms_in_HSE06_angstrom": {"start": {"H237": [3.66, 1.01, 0.48], "O210": [0.59, -0.95, -0.81], "H235": [0.48, 0.59, 0.85], "F236": [2.78, 0.64, 0.5], "Si228": [1.34, 0.09, -1.81], "Si2": [-0.08, 1.31, 2.0], "O119": [-2.02, -1.72, 0.66], "O148": [1.41, 1.72, -1.57], "O117": [-1.16, 2.38, 1.38], "O180": [2.55, -0.77, -2.33], "Si9": [-1.27, -0.16, 3.34], "O123": [2.85, -2.31, 0.17], "Hf145": [2.35, -2.72, -1.74], "Si10": [1.53, 2.55, 3.12], "Si5": [3.34, -2.23, 1.71], "Si3": [-2.07, 3.69, 1.73], "Hf225": [2.69, 3.44, -1.72], "O125": [2.98, 3.78, 0.17], "O130": [4.27, 2.21, -1.85], "O213": [-4.69, 0.47, -1.64], "Si13": [4.2, -0.35, 3.03], "O124": [5.13, 1.54, 0.54], "Si6": [-5.05, 0.92, 1.92], "Si199": [-5.3, 1.79, -1.01]}, "top, those over 0.1 Å from the start": {"H237": [0.0, 0.0, 0.0], "O210": [0.45, -0.66, -0.68], "H235": [-0.61, 0.79, 0.55], "F236": [1.44, 0.45, 1.41], "Si228": [1.28, 0.18, -1.83], "Si2": [0.06, 1.3, 1.88], "O119": [-1.87, -1.79, 0.71], "O117": [-0.91, 2.65, 1.53], "O180": [2.5, -0.67, -2.3], "Si9": [-1.18, -0.09, 3.3], "O123": [3.09, -2.08, 0.12], "Hf145": [2.67, -2.61, -1.75], "Si5": [3.43, -2.14, 1.72], "Si3": [-2.1, 3.69, 1.89], "O130": [4.16, 2.13, -1.82], "O213": [-4.77, 0.39, -1.72], "Si199": [-5.4, 1.68, -1.0]}, "end, those over 0.1 Å from the start": {"H237": [3.15, -0.01, -0.03], "O210": [0.65, -1.1, -0.98], "H235": [2.96, 0.65, 0.25], "F236": [0.65, 0.61, 0.91], "Si228": [1.36, 0.04, -1.91], "Si2": [-0.05, 1.35, 2.13], "O124": [5.23, 1.66, 0.57]}}, "other_routes_in_r²SCAN": ["Its top lies 0.00 eV over the given one's, and in it O123–H237 also breaks, Si228–F236 also breaks and F236–H237 doesn't change as named."], "run_times": ["r²SCAN relaxation in our DFT code (234 atoms): 97 s on 16 vCPUs (AMD EPYC).", "r²SCAN single point with a search for lower states in our DFT code, 2 runs (234 atoms): 191 to 375 s each on 16 vCPUs (AMD EPYC).", "sketches of the reaction's routes from a model of springs: 3 s on 2 vCPUs (Intel Xeon).", "searches for saddles and their ends with a learned potential, and not DFT (236 atoms): 126 s on one shared H100.", "r²SCAN single point in our DFT code, 4 runs (236 atoms): 44 to 72 s each on 16 vCPUs (AMD EPYC, AMD EPYC 9755).", "r²SCAN relaxation of a reaction's end in our DFT code, 5 runs (234 to 236 atoms): 136 to 359 s each on 16 vCPUs (AMD EPYC, AMD EPYC 9755, Intel Xeon).", "search of the reaction's routes with the learned potential PET-MAD (236 atoms): 576 s on 16 vCPUs (AMD EPYC).", "r²SCAN relaxation of a reaction's end in our DFT code, 4 runs (236 atoms): 12 to 16 s each on one H100.", "r²SCAN elastic band in our DFT code, 2 runs (236 atoms): 78 to 91 s each on one H100.", "r²SCAN single point with a search for lower states in our DFT code, 3 runs (236 atoms): 15 to 16 s each on one H100.", "HSE06 relaxation in our DFT code (234 atoms): 419 s on 16 vCPUs (AMD EPYC).", "HSE06 single point with a search for lower states in our DFT code, 2 runs (234 atoms): 46 to 52 s each on one H200.", "HSE06 relaxation of a reaction's end in our DFT code, 2 runs (236 atoms): 18 s each on one H100.", "HSE06 elastic band in our DFT code (236 atoms): 280 s on one H100.", "HSE06 single point with a search for lower states in our DFT code, 3 runs (236 atoms): 48 to 49 s each on one H100.", "HSE06 relaxation of a reaction's end in our DFT code (234 atoms): 19 s on one H200.", "HISS single point with a search for lower states in our DFT code, 4 runs (234 to 236 atoms): 67 to 94 s each on one H100.", "HISS single point with a search for lower states in our DFT code (234 atoms): 81 s on one H200.", "RPBE single point with a search for lower states in our DFT code, 3 runs (236 atoms): 11 s each on one H100.", "RPBE single point with a search for lower states in our DFT code, 2 runs (234 atoms): 123 to 165 s each on 16 vCPUs (AMD EPYC).", "r²SCAN+rVV10 single point with a search for lower states in our DFT code, 3 runs (236 atoms): 12 s each on one H100.", "r²SCAN+rVV10 single point with a search for lower states in our DFT code, 2 runs (234 atoms): 193 to 235 s each on 16 vCPUs (AMD EPYC).", "r²SCAN displacements of hydrogen in our DFT code, 3 runs (236 atoms): 645 to 1,061 s each on 16 vCPUs (AMD EPYC 9755, Intel Xeon Platinum 8175M)."]}